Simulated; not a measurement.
{"formula": "La5CdSi2", "space_group": "I4/mcm", "property": "relaxed structure and formation energy", "method": {"name": "r²SCAN", "program": "dft", "known_error": "On alloys and other crystals with few anions or none in our tests, it missed measured formation enthalpies by 0.05 eV per atom and volumes by 1.5% on average."}, "notes": ["A learned potential took the relaxation's first steps, and DFT finished it. No distortion of lower symmetry was looked for, except any that an order of spins or orbitals brings, so the crystal may be unstable against one.", "The hull is built from a list of measured and predicted phases of these elements, in the same method. Most of those were relaxed by a learned potential and then loosely by DFT, which in a few left the potential's cell as it was.", "The states at the Fermi level are averaged over about 0.1 eV.", "A label such as La1 counts that element's sites, in the structure's order.", "The formation energy is relative to double hcp La, hcp Cd and diamond Si.", "Our list of phases has no other structure of this formula, so none was compared."], "structure": {"cell": {"a": 8.009, "c": 15.218}, "sites": [["La", "4c", 0, 0, 0], ["La", "16l", 0.1779, 0.6779, 0.1385], ["Cd", "4a", 0, 0, 0.25], ["Si", "8h", 0.3873, 0.8873, 0]], "relaxed_in": "r²SCAN", "before_relaxation": {"source": "a calculated one from the Alexandria database", "space_group": "I4/mcm", "cell": {"a": 7.962, "c": 15.294}, "sites": [["La", "4c", 0, 0, 0], ["La", "16l", 0.1769, 0.6769, 0.1376], ["Cd", "4a", 0, 0, 0.25], ["Si", "8h", 0.387, 0.887, 0]]}}, "values": {"formation_energy_eV_per_atom": -0.53, "energy_above_hull_meV_per_atom": 14, "cohesive_energy_eV_per_atom": 4.29, "band_gap_eV": 0.0, "states_at_fermi_level_per_eV_per_atom": 0.88, "unenhanced_sommerfeld_coefficient_mJ_per_K2_per_mol_of_atoms": 2.07, "density_g_per_cm3": 5.87, "volume_Å3_per_atom": 30.51, "magnetic_order": "none", "dimensions_of_bonding": 3, "is_polar": false, "nearest_neighbours_Å": {"Si–Si": 2.55, "La–Si": 3.17, "La–Cd": 3.4}, "neighbours": {"La1": "4 Si at 3.23 Å, 8 La at 3.62 Å and 2 Cd at 3.80 Å", "La2": "3 Si (1 at 3.17 and 2 at 3.18 Å), 2 Cd at 3.40 Å and 4 La (2 at 3.62, 1 at 3.77 and 1 at 4.03 Å)", "Cd": "10 La (8 at 3.40 and 2 at 3.80 Å)", "Si": "1 Si at 2.55 Å and 8 La (2 at 3.17, 4 at 3.18 and 2 at 3.23 Å)"}, "lowest_mixture_of_other_formulas": [{"formula": "La5Si3", "space_group": "I4/mcm", "share_of_atoms": 0.667, "formation_energy_eV_per_atom": -0.676, "structure_is_from": "the Materials Project"}, {"formula": "LaCd", "space_group": "Pm-3m", "share_of_atoms": 0.25, "formation_energy_eV_per_atom": -0.374, "structure_is_from": "the Materials Project"}, {"formula": "La", "share_of_atoms": 0.083}], "energy_above_that_mixture_meV_per_atom": 14}, "notes_on_the_results": {"notes": ["The relaxed crystal is itself among the listed phases, one from Alexandria.", "No lower state came from starting with parallel or opposed spins."]}, "run_times": {"relaxation_and_ground_state": ["The learned potential PET-MAD, first guess at the structure, which DFT may not use (16 atoms): 15 s on 4 vCPUs (AMD EPYC).", "r²SCAN single point, 3 runs (16 atoms): from 11 s (5×5×5 k-mesh, light settings) to 29 s (3×3×3 k-mesh, spin-polarised) on 4 vCPUs (AMD EPYC), summing to 58 s.", "r²SCAN single point, 9 runs: from 7 s (16 atoms, 200 k-points) to 3.1 min (16 atoms, 5×5×5 k-mesh, spin-polarised, light settings) on 16 vCPUs (AMD EPYC), summing to 9.0 min.", "r²SCAN relaxation (16 atoms, 75 k-points, 6 steps): 37 s on 16 vCPUs (Intel Xeon).", "r²SCAN single point with band energies (16 atoms, 5×5×5 k-mesh, bands at 61 k-points): 12 s on 16 vCPUs (AMD EPYC).", "Together these used 2.7 vCPU-hours."]}}